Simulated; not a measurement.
{"molecule": "MoHCl4", "what": "How tetrachlorohydridomolybdenum ionises, takes up an electron and breaks into ions, in the gas", "formula": "HCl4Mo", "about": "Each species is calculated as one molecule in vacuum, in its lowest form found. Molecules are chosen to fill series, and some have never been made.", "series": ["The ions of MHCl4, in the gas", "The ions of MoCl4X, in the gas", "The ions of MoHₙCl4, in the gas", "The ions of MoH₅₋ₙClₙ, in the gas", "The ions of MoHClₙ, in the gas", "Ions by the loss of H from MHCl4, in the gas", "Ions by the loss of X from MoCl4X, in the gas", "Ions by the loss of H from MoH₅₋ₙClₙ, in the gas", "Ions by the loss of H from MoHClₙ, in the gas", "Ions by the loss of Cl from MHCl4, in the gas", "Ions by the loss of Cl from MoCl4X, in the gas", "Ions by the loss of Cl from MoHₙCl4, in the gas", "Ions by the loss of Cl from MoH₅₋ₙClₙ, in the gas", "Ions by the loss of Cl from MoHClₙ, in the gas"], "method": {"program": "PySCF 2.15.1, with density fitting. Our own code converges most of its orbitals, by direct minimisation, moves the atoms, and does some of its sums in a faster order.", "structures": "Relaxed in ωB97X-D3(BJ) and def2-TZVP (def2-SVP on C and H past 12 atoms), with core potentials beyond Kr, and with diffuse s and p functions for an anion. Differences of its forces gave the harmonic vibrations. Hirshfeld's charges and spins rest on spherical, spin-restricted Hartree–Fock atoms in their ground configurations, with fractional fillings.", "search": "A neutral's shapes, conformers and spins were searched with the learned potential OrbMol-v2, and then with DFT. Each ion was relaxed in its likely spins, first in def2-SVP, from the neutral's structure, from forms that the potential proposed and, with up to 8 atoms, from stretched and bent ones. It's the lowest form that any start reached, even if its bonds changed. Other isomers weren't searched for, and may lie lower.", "energies": "Differences of single points on those structures, with all electrons and scalar relativity (X2C), in x2c-TZVPPall with diffuse s, p and d functions (on H, x2c-TZVPall with a diffuse s). Each electronic state is the lowest found in ωB97X-D3(BJ), and the other methods start from it. Open shells are unrestricted, and so is a singlet where that was found to lower it. The main method is ωB97M-V, whose VV10 term is added after convergence, and B2GP-PLYP is a double hybrid. Each species has the spin that is lowest in ωB97M-V, unless all three other functionals put another lower. PBE0, and r²SCAN more so, tend to spread a hole or an extra electron too widely, which makes such ions too stable. An anion counts only if it holds its electron, in ωB97M-V and at its own structure, since the energy of one that doesn't depends on the basis.", "CCSD(T)": "On BHandHLYP's determinant of the same state, in x2c-QZVPPall with diffuse s to f functions (on H, x2c-TZVPPall with diffuse s and p). The empty orbitals are cut to the natural ones with fillings over about 10⁻⁴, and MP2 adds the rest. The valence is correlated, with the outer core of groups 1 to 12 and the filled d shell of groups 13 and 14. It isn't extrapolated to a complete basis.", "shared_terms": "Every method's value includes the same spin–orbit shift, from two-component X2C with Boettger's screening, in a split-valence basis, with 30% exact and 70% non-collinear Slater exchange, whose spin part is scaled where a transition metal's spin would otherwise change. In tests that scaling itself lowered a state by up to 0.14 eV (2% of an ionisation energy), and which states had it isn't recorded. The shift can also miss much of a degenerate level's lowering, which matters most in small radicals of heavy metals. Adiabatic values and thresholds are for 0 K, with the same unscaled zero-point energies. Vertical ones have none. An affinity is positive where the anion lies below the neutral.", "neutrals_whose_search_was_refined_in_PBE0-D3(BJ)_in_dft": ["MoHCl4", "MoCl4", "MoHCl3"]}, "checks_against_measurements": ["On 24 measured vertical ionisation energies of transition metals' compounds (d⁰ and d¹⁰ halides and oxides, metallocenes and two carbonyls), ωB97M-V is off by a mean of 0.22 eV (2.3%), which passes the limit of 5% that was set beforehand, as do its trends. It had no case like this one, so this counts as unchecked.", "On 23 measured adiabatic ionisation energies of transition metals' compounds (small oxides, carbonyls, Cp compounds and three monofluorides), ωB97M-V is off by a mean of 0.22 eV (2.9%), which passes the limit of 5% that was set beforehand, as do its trends. It had no case like this one, so this counts as unchecked.", "On 36 measured adiabatic electron affinities of transition metals' compounds (mostly oxides and carbonyls, with only two halides), ωB97M-V is off by a mean of 0.20 eV (9.8%), which passes the limit of 12% that was set beforehand, as do its trends. It had no case like this one, so this counts as unchecked.", "On 14 measured vertical detachment energies (two thirds of them of metal halides' closed-shell anions), ωB97M-V is off by a mean of 0.13 eV (2.7%), but that is too few to judge. It gave no value for 1 more. Its mean signed error is -2.0%, and its largest is 0.22 eV. Its differences between related molecules are 17% off, and 5 of the 5 that are clearly not zero have the right sign. The other methods' mean errors are PBE0-D3(BJ) 11.1% on 14, r²SCAN-D4 15.0% on 14, B2GP-PLYP-D3(BJ) 5.4% on 14, CCSD(T) 1.2% on 14.", "On 16 measured thresholds of dissociative ionisation (of halomethanes, three hydrides and three carbonyls), ωB97M-V is off by a mean of 0.25 eV (2.1%), which passes the limit of 3% that was set beforehand, as do its trends. It had no case like this one, so this counts as unchecked.", "Vertical affinities and the other thresholds have no check of their own."], "check_of_the_search": "120 of these molecules, of up to 25 atoms, were drawn at random and calculated again from other starts, with twice the search. Of 63 main-group ones, 59 kept their ionisation energies and adiabatic affinity within 0.05 eV (about 0.5% of an ionisation energy), and in 1 a value changed by over 0.2 eV or only one search found the ion. Of 57 with a transition metal, 54 kept their ionisation energies and adiabatic affinity within 0.05 eV (about 0.5% of an ionisation energy), and in none a value changed by over 0.2 eV or only one search found the ion.", "check_in_a_second_code": "Psi4 1.11 repeated ωB97M-V's single points for 56 small molecules drawn at random, from its own first guess and with no search for the electronic state. Of 99 adiabatic ionisation energies and affinities, 88 agree within 0.02 eV (about 0.2% of an ionisation energy, or 1% of an affinity), and 9 differ by over 0.1 eV. In 8 of those Psi4's total energies are the higher, as they would be if it stopped in a higher state. The median difference is 0.3 meV. ", "doubts": ["Some of these results are doubtful; see the notes after them."], "ionisation": {"vertical_ionisation_energy": {"eV": {"ωB97M-V": 9.04, "PBE0-D3(BJ)": 8.83, "r²SCAN-D4": 8.53, "B2GP-PLYP-D3(BJ)": 8.51, "CCSD(T)": 8.73}, "agreement": "They agree on its sign, and span 0.53 eV (6% of ωB97M-V's).", "of_which_eV": {"spin–orbit": 0.0}}, "adiabatic_ionisation_energy": {"the_ion_is": "rearranged", "eV": {"ωB97M-V": 8.07, "PBE0-D3(BJ)": 8.14, "r²SCAN-D4": 8.28, "B2GP-PLYP-D3(BJ)": 8.22, "CCSD(T)": 8.23}, "agreement": "They agree on its sign, and span 0.21 eV (3% of ωB97M-V's).", "of_which_eV": {"zero-point": 0.0, "spin–orbit": 0.0}}, "the_ion's_relaxation_from_the_neutral's_structure_in_ωB97M-V_eV": -0.96, "the_orbital_that_is_emptied_in_ωB97M-V": {"percent_on": {"Mo 4d": 60, "Cl 3p": 37}, "rms_radius_Å": 1.7, "without_that_electron_it_is_a": "singlet"}, "notes": ["MoHCl4⁺ has 1 stretched or broken Mo–H bond (2.94 Å) and 1 new Cl–H contact at a bonding distance (1.29 Å).", "A spectrum is unlikely to show the adiabatic value, since that form is so unlike the neutral, and a barrier may lie between them.", "In the search's def2-SVP, the lowest form with the neutral's bonds is a singlet 0.9 eV higher, which may not be a minimum."]}, "attachment": {"vertical_electron_affinity": {"eV": {"ωB97M-V": 2.98, "PBE0-D3(BJ)": 2.82, "r²SCAN-D4": 2.6, "B2GP-PLYP-D3(BJ)": 2.72, "CCSD(T)": 2.86}, "agreement": "They agree on its sign, and span 0.38 eV (13% of ωB97M-V's).", "of_which_eV": {"spin–orbit": 0.0}}, "adiabatic_electron_affinity": {"eV": {"ωB97M-V": 3.69, "PBE0-D3(BJ)": 3.44, "r²SCAN-D4": 3.29, "B2GP-PLYP-D3(BJ)": 3.39, "CCSD(T)": 3.55}, "agreement": "They agree on its sign, and span 0.40 eV (11% of ωB97M-V's).", "of_which_eV": {"zero-point": 0.04, "spin–orbit": 0.0}}, "anion's_vertical_detachment_energy": {"eV": {"ωB97M-V": 4.1, "PBE0-D3(BJ)": 3.85, "r²SCAN-D4": 3.58, "B2GP-PLYP-D3(BJ)": 3.74, "CCSD(T)": 3.89}, "agreement": "They agree on its sign, and span 0.52 eV (13% of ωB97M-V's).", "of_which_eV": {"spin–orbit": -0.03}}, "the_ion's_relaxation_from_the_neutral's_structure_in_ωB97M-V_eV": -0.67, "the_extra_electron's_orbital_in_the_relaxed_anion_in_ωB97M-V": {"percent_on": {"Mo 4d": 66, "Cl 3p": 30}, "rms_radius_Å": 1.7, "without_that_electron_it_is_a": "doublet"}}, "breaking": {"a_threshold_is": "The least energy that an electron has to bring, for two parts at rest in their lowest forms. An ion can appear later than that, since no barrier or rate of breaking is calculated, and attachment happens only at the molecule's resonances, which aren't calculated either. A negative threshold means that the step gives out energy. To break a bond into neutrals or an ion pair, an electron usually has to excite the molecule first, which can take several eV more than the energy given. Only the breaks that are listed were calculated, and another, such as one within a ligand or the loss of H2 or HX, may need less.", "breaks": [{"parts": [{"species": "MoCl4", "name": "molybdenum tetrachloride", "spins": {"MoCl4": "triplet", "MoCl4⁺": "doublet", "MoCl4⁻": "quartet"}, "in_ωB97M-V_eV": {"adiabatic ionisation energy": 8.97, "adiabatic electron affinity": 2.92}}, {"species": "H", "name": "hydrogen atom", "spins": {"H": "doublet", "H⁺": "singlet", "H⁻": "singlet"}, "in_ωB97M-V_eV": {"adiabatic ionisation energy": 13.45, "adiabatic electron affinity": 0.76}}], "thresholds": [{"bond dissociation energy at 0 K": "MoHCl4 → MoCl4 + H", "eV": {"ωB97M-V": 1.24, "PBE0-D3(BJ)": 1.23, "r²SCAN-D4": 1.37, "B2GP-PLYP-D3(BJ)": 1.29, "CCSD(T)": 1.34}, "agreement": "They agree on its sign, and span 0.14 eV (11% of ωB97M-V's).", "of_which_eV": {"zero-point": -0.23, "spin–orbit": 0.0}}, {"dissociative ionisation": "e⁻ + MoHCl4 → MoCl4⁺ + H + 2 e⁻", "eV": {"ωB97M-V": 10.21, "PBE0-D3(BJ)": 10.03, "r²SCAN-D4": 9.98, "B2GP-PLYP-D3(BJ)": 9.9, "CCSD(T)": 10.14}, "agreement": "They agree on its sign, and span 0.31 eV (3% of ωB97M-V's).", "of_which_eV": {"zero-point": -0.21, "spin–orbit": 0.0}, "dissociation_energy_of_MoHCl4⁺_into_these_in_ωB97M-V_eV": 2.14}, {"dissociative ionisation": "e⁻ + MoHCl4 → MoCl4 + H⁺ + 2 e⁻", "eV": {"ωB97M-V": 14.69, "PBE0-D3(BJ)": 14.87, "r²SCAN-D4": 14.97, "B2GP-PLYP-D3(BJ)": 14.87, "CCSD(T)": 14.94}, "agreement": "They agree on its sign, and span 0.28 eV (2% of ωB97M-V's).", "of_which_eV": {"zero-point": -0.23, "spin–orbit": 0.0}, "dissociation_energy_of_MoHCl4⁺_into_these_in_ωB97M-V_eV": 6.62}, {"dissociative attachment": "e⁻ + MoHCl4 → MoCl4⁻ + H", "eV": {"ωB97M-V": -1.69, "PBE0-D3(BJ)": -1.47, "r²SCAN-D4": -1.14, "B2GP-PLYP-D3(BJ)": -1.38, "CCSD(T)": -1.49}, "agreement": "They agree on its sign, and span 0.55 eV (33% of ωB97M-V's).", "of_which_eV": {"zero-point": -0.26, "spin–orbit": 0.0}, "dissociation_energy_of_MoHCl4⁻_into_these_in_ωB97M-V_eV": 2.0}, {"dissociative attachment": "e⁻ + MoHCl4 → MoCl4 + H⁻", "eV": {"ωB97M-V": 0.47, "PBE0-D3(BJ)": 0.65, "r²SCAN-D4": 0.69, "B2GP-PLYP-D3(BJ)": 0.78, "CCSD(T)": 0.62}, "agreement": "They agree on its sign, and span 0.31 eV (66% of ωB97M-V's).", "of_which_eV": {"zero-point": -0.23, "spin–orbit": 0.0}, "dissociation_energy_of_MoHCl4⁻_into_these_in_ωB97M-V_eV": 4.16}, {"ion pair": "e⁻ + MoHCl4 → MoCl4⁺ + H⁻ + e⁻", "eV": {"ωB97M-V": 9.45, "PBE0-D3(BJ)": 9.45, "r²SCAN-D4": 9.3, "B2GP-PLYP-D3(BJ)": 9.39, "CCSD(T)": 9.41}, "agreement": "They agree on its sign, and span 0.15 eV (2% of ωB97M-V's).", "of_which_eV": {"zero-point": -0.21, "spin–orbit": 0.0}}]}, {"parts": [{"species": "MoHCl3", "name": "trichlorohydridomolybdenum", "spins": {"MoHCl3": "triplet", "MoHCl3⁺": "doublet", "MoHCl3⁻": "quartet"}, "in_ωB97M-V_eV": {"adiabatic ionisation energy": 9.02, "adiabatic electron affinity": 2.57}}, {"species": "Cl", "name": "chlorine atom", "spins": {"Cl": "doublet", "Cl⁺": "triplet", "Cl⁻": "singlet"}, "in_ωB97M-V_eV": {"adiabatic ionisation energy": 12.99, "adiabatic electron affinity": 3.59}}], "thresholds": [{"bond dissociation energy at 0 K": "MoHCl4 → MoHCl3 + Cl", "eV": {"ωB97M-V": 2.18, "PBE0-D3(BJ)": 2.34, "r²SCAN-D4": 2.52, "B2GP-PLYP-D3(BJ)": 2.4, "CCSD(T)": 2.28}, "agreement": "They agree on its sign, and span 0.34 eV (16% of ωB97M-V's).", "of_which_eV": {"zero-point": -0.08, "spin–orbit": -0.03}}, {"dissociative ionisation": "e⁻ + MoHCl4 → MoHCl3⁺ + Cl + 2 e⁻", "eV": {"ωB97M-V": 11.21, "PBE0-D3(BJ)": 11.25, "r²SCAN-D4": 11.27, "B2GP-PLYP-D3(BJ)": 11.15, "CCSD(T)": 11.16}, "agreement": "They agree on its sign, and span 0.12 eV (1% of ωB97M-V's).", "of_which_eV": {"zero-point": -0.06, "spin–orbit": -0.04}, "dissociation_energy_of_MoHCl4⁺_into_these_in_ωB97M-V_eV": 3.13}, {"dissociative ionisation": "e⁻ + MoHCl4 → MoHCl3 + Cl⁺ + 2 e⁻", "eV": {"ωB97M-V": 15.17, "PBE0-D3(BJ)": 15.31, "r²SCAN-D4": 15.55, "B2GP-PLYP-D3(BJ)": 15.28, "CCSD(T)": 15.18}, "agreement": "They agree on its sign, and span 0.38 eV (3% of ωB97M-V's).", "of_which_eV": {"zero-point": -0.08, "spin–orbit": -0.01}, "dissociation_energy_of_MoHCl4⁺_into_these_in_ωB97M-V_eV": 7.1}, {"dissociative attachment": "e⁻ + MoHCl4 → MoHCl3⁻ + Cl", "eV": {"ωB97M-V": -0.39, "PBE0-D3(BJ)": -0.07, "r²SCAN-D4": 0.23, "B2GP-PLYP-D3(BJ)": 0.02, "CCSD(T)": -0.21}, "agreement": "They disagree on its sign, and span 0.62 eV (159% of ωB97M-V's).", "of_which_eV": {"zero-point": -0.12, "spin–orbit": -0.03}, "dissociation_energy_of_MoHCl4⁻_into_these_in_ωB97M-V_eV": 3.3}, {"dissociative attachment": "e⁻ + MoHCl4 → MoHCl3 + Cl⁻", "eV": {"ωB97M-V": -1.4, "PBE0-D3(BJ)": -1.18, "r²SCAN-D4": -1.05, "B2GP-PLYP-D3(BJ)": -1.11, "CCSD(T)": -1.25}, "agreement": "They agree on its sign, and span 0.35 eV (25% of ωB97M-V's).", "of_which_eV": {"zero-point": -0.08, "spin–orbit": 0.01}, "dissociation_energy_of_MoHCl4⁻_into_these_in_ωB97M-V_eV": 2.28}, {"ion pair": "e⁻ + MoHCl4 → MoHCl3⁺ + Cl⁻ + e⁻", "eV": {"ωB97M-V": 7.62, "PBE0-D3(BJ)": 7.73, "r²SCAN-D4": 7.7, "B2GP-PLYP-D3(BJ)": 7.64, "CCSD(T)": 7.63}, "agreement": "They agree on its sign, and span 0.11 eV (1% of ωB97M-V's).", "of_which_eV": {"zero-point": -0.06, "spin–orbit": 0.0}}]}], "notes": ["In ωB97M-V the lowest dissociative ionisation here is e⁻ + MoHCl4 → MoCl4⁺ + H + 2 e⁻, at 10.21 eV. It's the lowest in the other methods too.", "In ωB97M-V the lowest dissociative attachment here is e⁻ + MoHCl4 → MoCl4⁻ + H, at -1.69 eV. It's the lowest in the other methods too."]}, "structures": [{"species": "MoHCl4", "spin": "doublet", "⟨S²⟩_in_ωB97M-V": 0.76, "in_ωB97X-D3(BJ)": {"parts": [{"part": "Mo", "count": 1, "Hirshfeld_charge_e": 0.61, "Hirshfeld_spin": 0.78}, {"part": "H", "count": 1, "distances_Å": {"Mo–H": 1.639}, "Hirshfeld_charge_e": -0.03, "Hirshfeld_spin": -0.02}, {"part": "Cl", "count": 2, "distances_Å": {"Mo–Cl": 2.261}, "Hirshfeld_charge_e": -0.17, "Hirshfeld_spin": 0.07}, {"part": "Cl", "count": 2, "distances_Å": {"Mo–Cl": 2.212}, "Hirshfeld_charge_e": -0.12, "Hirshfeld_spin": 0.06}], "angles_degrees": {"Cl–Mo–Cl": [98, 99, 117, 146], "Cl–Mo–H": [73, 121, 122]}, "zero_point_energy_eV": 0.367, "harmonic_wavenumbers_cm⁻¹": "14 100 104 126 148 388 415 418 440 691 936 2136", "atoms_Å": "Mo 0.000 0.000 0.000; H -1.170 -0.366 -1.088; Cl 0.990 -1.176 -1.658; Cl 1.203 1.849 -0.159; Cl -1.921 0.916 0.762; Cl 0.456 -1.337 1.699"}}, {"species": "MoHCl4⁺", "spin": "triplet", "⟨S²⟩_in_ωB97M-V": 2.01, "spins_relaxed": ["singlet", "triplet"], "starts_relaxed": {"by the learned potential": 44, "by DFT": 19}, "in_ωB97X-D3(BJ)": {"parts": [{"part": "Mo", "count": 1, "Hirshfeld_charge_e": 0.7, "Hirshfeld_spin": 1.55}, {"part": "H", "count": 1, "distances_Å": {"Mo–H": 2.941}, "Hirshfeld_charge_e": 0.2, "Hirshfeld_spin": 0.01}, {"part": "Cl", "count": 1, "distances_Å": {"Mo–Cl": 2.423}, "Hirshfeld_charge_e": 0.19, "Hirshfeld_spin": 0.05}, {"part": "Cl", "count": 2, "distances_Å": {"Mo–Cl": 2.18}, "Hirshfeld_charge_e": -0.02, "Hirshfeld_spin": 0.13}, {"part": "Cl", "count": 1, "distances_Å": {"Mo–Cl": 2.195}, "Hirshfeld_charge_e": -0.05, "Hirshfeld_spin": 0.13}], "angles_degrees": {"Cl–Mo–Cl": [95, 101, 117, 118], "Cl–Mo–H": [26, 70, 113]}, "zero_point_energy_eV": 0.362, "harmonic_wavenumbers_cm⁻¹": "50 79 101 105 119 136 304 444 498 505 627 2873", "atoms_Å": "Mo 0.000 0.000 0.000; H -1.481 -0.713 -2.439; Cl -0.198 -0.789 -2.282; Cl 1.270 1.752 -0.265; Cl -2.153 0.320 0.287; Cl 0.918 -1.732 0.956"}}, {"species": "MoHCl4⁻", "spin": "triplet", "⟨S²⟩_in_ωB97M-V": 2.01, "spins_relaxed": ["singlet", "triplet"], "electronic_energies_of_other_low_spins_over_this_one_eV": {"singlet": {"ωB97M-V": 0.36, "PBE0-D3(BJ)": 0.36, "r²SCAN-D4": 0.39, "B2GP-PLYP-D3(BJ)": 0.37, "note": "This is a mixture of spins (⟨S²⟩ is 1.00 in ωB97M-V), so the pure singlet's gap may differ much. It's probably about twice as large."}}, "starts_relaxed": {"by the learned potential": 44, "by DFT": 19}, "in_ωB97X-D3(BJ)": {"parts": [{"part": "Mo", "count": 1, "Hirshfeld_charge_e": 0.45, "Hirshfeld_spin": 1.66}, {"part": "H", "count": 1, "distances_Å": {"Mo–H": 1.67}, "Hirshfeld_charge_e": -0.11, "Hirshfeld_spin": -0.01}, {"part": "Cl", "count": 2, "distances_Å": {"Mo–Cl": 2.377}, "Hirshfeld_charge_e": -0.4, "Hirshfeld_spin": 0.12}, {"part": "Cl", "count": 2, "distances_Å": {"Mo–Cl": 2.276}, "Hirshfeld_charge_e": -0.27, "Hirshfeld_spin": 0.05}], "angles_degrees": {"Cl–Mo–Cl": [92, 126, 169], "Cl–Mo–H": [85, 117]}, "zero_point_energy_eV": 0.323, "harmonic_wavenumbers_cm⁻¹": "73 96 126 127 135 306 327 376 382 620 633 2014", "atoms_Å": "Mo 0.000 0.000 0.000; H -1.146 -0.412 -1.142; Cl 1.508 -1.185 -1.405; Cl 1.108 1.963 -0.312; Cl -1.808 1.077 1.106; Cl 0.314 -1.457 1.721"}}], "notes_on_the_results": {"doubts": ["CCSD(T) is unsure, since its triples move it by 0.70 eV for e⁻ + MoHCl4 → MoHCl3⁻ + Cl."]}, "run_times": ["ωB97X-D3(BJ) relaxations of a neutral species, with its vibrations, and its single points in four functionals and with spin–orbit coupling, and its ions at that structure, its Hartree–Fock orbitals and its dipole in small fields, in PySCF, 2 runs (5 to 6 atoms): 1,069 to 1,168 s each on 8 vCPUs (AMD EPYC).", "CCSD(T) in a quadruple-zeta basis, in PySCF, 18 runs (5 to 6 atoms): 400 to 8,010 s each on 16 vCPUs (AMD EPYC, Intel Xeon).", "search over the ions' shapes, conformers and spins, with the learned potential OrbMol-v2, 3 runs (5 to 6 atoms): 22 to 38 s each on 4 vCPUs (AMD EPYC, Intel Xeon).", "ωB97X-D3(BJ) relaxations of a cation, with its vibrations, and its single points in four functionals and with spin–orbit coupling, in PySCF, 2 runs (5 to 6 atoms): 556 to 1,225 s each on 8 vCPUs (AMD EPYC).", "ωB97X-D3(BJ) relaxations of an anion, with its vibrations, and its single points in four functionals and with spin–orbit coupling, in PySCF, 2 runs (5 to 6 atoms): 1,162 to 1,754 s each on 8 vCPUs (AMD EPYC).", "ωB97X-D3(BJ) relaxations of a neutral species, with its vibrations, and its single points in four functionals and with spin–orbit coupling, and its ions at that structure, its Hartree–Fock orbitals and its dipole in small fields, in PySCF, 3 runs (1 to 5 atoms): 6 to 1,550 s each on 4 vCPUs (AMD EPYC).", "CCSD(T) in a quadruple-zeta basis, in PySCF, 6 runs (1 atoms): 4 to 10 s each on 4 vCPUs (AMD EPYC).", "ωB97X-D3(BJ) relaxations of a cation, with its vibrations, and its single points in four functionals and with spin–orbit coupling, in PySCF, 3 runs (1 to 5 atoms): 4 to 672 s each on 4 vCPUs (AMD EPYC).", "ωB97X-D3(BJ) relaxations of an anion, with its vibrations, and its single points in four functionals and with spin–orbit coupling, in PySCF, 3 runs (1 to 5 atoms): 4 to 1,129 s each on 4 vCPUs (AMD EPYC)."]}